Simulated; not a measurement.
{"step": "Ta(CH3OH)(CH3O)(NH)* → Ta(CH3O)(NH)* + CH3OH*", "face": "ε-TaN(10-11)", "about": "Part of a network of reactions for the thermal atomic layer deposition of TaN on itself. The slab was cut from the crystal at rev-vdW-DF2's lattice (a = 5.210, c = 2.913 Å), and is 9.2 Å thick, with its lowest 58% of atoms held and N outermost. In rev-vdW-DF2 it had the lowest surface energy of 12 endings with the film's own formula, of 4 low-index faces that aren't polar, each in its smallest cell. In rev-vdW-DF2's tests of this slab with Cl, CO and an adatom, a finer k-mesh than the energies' moved an energy of adsorption by up to 0.02 eV (0.7%), a wider cell (where the site was the same) by 0.006 eV (0.3%), and more held layers by 0.03 eV (1.1%), where the percentages are of those energies' mean size. Vibrations are taken on a rigid slab, so by the reduced mass the stretch of a bond to one of its N, other than H's, can be a quarter or more too low. The film is taken to be this form of the crystal, though it may grow in another, or be amorphous.", "method": "Plane-wave PAW DFT in our DFT code. rev-vdW-DF2 made the structures and vibrations, from starts that learned potentials proposed, and r²SCAN+rVV10, optB88-vdW and RPBE are single points on those structures. optB88-vdW is close kin to rev-vdW-DF2, so their agreement shows little, and RPBE has no dispersion, so it binds large fragments too weakly. A star marks what is adsorbed. Each fragment is alone in its cell on a clean face, where a film that grows is crowded and rough. Energies are electronic, with no zero-point energy unless they say so. The slab is Ta48N48, with its lowest 56 atoms held, in a cell of 1.12 nm² by 27.5 Å, with a dipole correction. Its k-mesh is 2×2 shifted for structures and 3×3 shifted for energies, which are extrapolated from a Gaussian smearing of 0.2 eV. Each energy had a search for lower electronic states. rev-vdW-DF2's also tested for a magnet, and the other methods have spin only where it found one. Wavenumbers are with the slab held still, so by the reduced mass the stretch of a bond to one of its atoms is too low, by up to about half where that atom is much the lighter. Reactants and products are each at their lowest found, and apart, from runs that aren't among those timed here. Atoms count as bonded within 1.22 times the sum of their covalent radii plus 0.1 Å, and hollows of different stacking aren't told apart.", "search": "The learned potential PET-MAD began 18 scans and 40 guesses with the bonds half made, and refined the lowest, which it also tried at 24 other places. Another learned potential climbed from 32 copies of the lowest tops. DFT tried 3 of the lowest paths, and a lower one may exist. Moves between sites and conformers are taken to be faster than the step. One calculator jumped between all these structures, which is the likely cause of any warning on its trajectory's energy.", "known_errors": ["Against 15 barriers of small molecules on Ru, Rh, Ir and NiAl, derived from measurements (three are those of functionals that match molecular beams, one of them RPBE), the mean absolute error was 0.41 eV (46% of the mean size) in rev-vdW-DF2, 0.50 (55%) in r²SCAN+rVV10, 0.35 (39%) in optB88-vdW and 0.16 (18%) in RPBE. On average rev-vdW-DF2 put the 7 from the gas 0.56 eV (77%) too low, the 5 splittings on the surface 0.29 eV (31%) too low and the 3 recombinations 0.28 eV (22%) too high. In rev-vdW-DF2, 29 differences between them of over 0.2 eV (0.87 on average) were 58% off, and 86% had the right sign. So rev-vdW-DF2 missed our pass mark (0.2 eV and 25%, with differences under 50% off and 85% right in sign). RPBE met it. Trends between faces are barely tested. No measured case had a halogen, a precursor or a large ligand, or was on Mo or a silicide.", "In all 26 whole reactions that were checked against tabulated enthalpies (of metal halides, carbonyls and RuO₄), all four methods put the way from the gaseous precursor to the film too far uphill, by a mean 1.6 to 1.9 eV a molecule (47% to 57% of the mean size). Their spread doesn't show this error, and how it's shared among the steps is unknown.", "A random 162 steps were searched again on PET-MAD alone, about three times as hard and from another seed. In rev-vdW-DF2 its top was over 0.1 eV lower (about 14% of a typical barrier) in 24, and that much higher in 11. Only 10 of the lower ones were converged saddles that lead to the products, and those were at most 0.5 eV lower.", "As a test of the program alone, VASP made r²SCAN+rVV10 single points on the same structures for 1099 steps of smaller fragments without spin. Its barriers differed from our DFT code's by a mean 0.004 eV (0.6% of their mean size), and by at most 0.03."], "outcome": "The top is a saddle that was converged on DFT's forces, with a negative curvature along its mode. DFT relaxations from its two sides gave the structures before and after it. Those could stop at 0.05 eV/Å, so either may be a shelf and no true minimum.", "top_above_the_reactants_eV": {"rev-vdW-DF2": 0.61, "r²SCAN+rVV10": 0.7, "optB88-vdW": 0.65, "RPBE": 0.35, "range": "0.35 eV, 61% of their mean size (0.09 eV without RPBE)"}, "reaction_energy_eV": {"rev-vdW-DF2": -0.35, "r²SCAN+rVV10": -0.38, "optB88-vdW": -0.35, "RPBE": -0.86, "range": "0.51 eV, 105% of their mean size (0.03 eV without RPBE)", "signs": "agree"}, "rates": {"about": "By transition-state theory, at kT/h over the highest in free energy of the top and the two sides, with no tunnelling, diffusion or count of equivalent paths. Where two fragments meet, a constant is per site, and is to be multiplied by both coverages. The adsorbate's atoms vibrate harmonically on a rigid slab, with imaginary modes and those under 50 cm⁻¹ raised to that, which understates the entropy of what is loosely bound.", "°C": [200, 300, 400], "forward": {"rev-vdW-DF2_zero_point_change_to_the_top_eV": -0.05, "rev-vdW-DF2_prefactor_over_the_top_at_300_°C_per_s": "5.6e+13", "log10_rate_constant_per_s": {"rev-vdW-DF2": [7.7, 8.8, 9.6], "r²SCAN+rVV10": [6.8, 8.0, 8.9], "optB88-vdW": [7.2, 8.4, 9.3], "RPBE": [10.5, 11.1, 11.6], "range": [3.7, 3.1, 2.7], "range_without_RPBE": [0.9, 0.8, 0.7]}}, "backward": {"rev-vdW-DF2_zero_point_change_to_the_top_eV": -0.07, "rev-vdW-DF2_prefactor_over_the_top_at_300_°C_per_s": "1.8e+12", "log10_rate_constant_per_s": {"rev-vdW-DF2": [2.7, 4.4, 5.6], "r²SCAN+rVV10": [1.5, 3.4, 4.7], "optB88-vdW": [2.3, 4.0, 5.3], "RPBE": [0.2, 2.3, 3.8], "range": [2.5, 2.1, 1.8], "range_without_RPBE": [1.2, 1.0, 0.9]}}}, "in_rev-vdW-DF2": {"apart": {"Ta(CH3OH)(CH3O)(NH)*": "Ta to 1 N and 4 Ta; O to 1 Ta; N to 2 Ta", "Ta(CH3O)(NH)*": "Ta to 1 N and 4 Ta; N to 2 Ta", "CH3OH*": "O to 1 Ta"}, "along_the_path": {"before": {"eV_against_the_top_on_the_structures_mesh": -0.36, "parting_Ta1–O6_Å": 2.28, "bonded": "Ta to 2 N and 4 Ta; N to 2 Ta"}, "top": {"eV_against_the_top_on_the_structures_mesh": 0.0, "parting_Ta1–O6_Å": 3.22, "bonded": "Ta to 2 N and 4 Ta; O to 1 Ta; N to 2 Ta"}, "after": {"eV_against_the_top_on_the_structures_mesh": -0.84, "parting_Ta1–O6_Å": 4.93, "bonded": "Ta to 2 N and 4 Ta; O to 1 Ta; N to 1 Ta"}}, "at_the_top": {"bonds_to_the_slab_Å": {"Ta1–N(s)": [1.97, 2.09], "Ta1–Ta(s)": [2.76, 3.18, 3.19, 3.38], "O6–Ta(s)": [2.4], "N13–Ta(s)": [2.14, 2.5]}, "own_bonds_Å": {"C2–O6": 1.46, "Ta1–O12": 1.89, "C8–O12": 1.41, "Ta1–N13": 2.03}, "bader_charge_e": 0.27, "bader_charges_e": {"Ta1": 2.09, "C2": 0.42, "O6": -1.15, "C8": 0.53, "O12": -1.17, "N13": -1.45}, "work_function_eV": {"clean": 4.28, "with_it": 3.16}, "d_band_centre_of_the_bonded_atoms_when_clean_eV": 0.95, "largest_move_of_a_slab_atom_Å": 0.21, "wavenumbers_cm-1": "91i 47 60 70 81 85 107 126 144 155 167 179 203 213 250 452 508 521 575 650 695 917 1063 1112 1124 1137 1141 1271 1390 1424 1430 1435 1442 1450 2803 2908 2940 2975 2991 3013 3048 3437", "structure_Å": "Ta1 0.00 0.00 1.06; C2 1.06 3.64 2.46; H3 1.13 3.03 3.37; H4 1.70 4.53 2.55; H5 0.03 3.95 2.27; O6 1.49 2.85 1.31; H7 2.46 3.01 1.09; C8 -1.64 1.36 3.45; H9 -2.56 0.79 3.59; H10 -1.88 2.30 2.93; H11 -1.21 1.60 4.44; O12 -0.71 0.60 2.71; N13 1.70 -1.10 0.96; H14 2.15 -1.65 1.69; Ta(s) -1.45 0.13 -1.29; Ta(s) 0.60 -2.52 -0.78; Ta(s) 0.47 2.74 -0.85; N(s) 0.65 0.70 -0.80; Ta(s) 2.78 0.03 -0.50; N(s) -1.01 -1.45 0.20"}}, "run_times": ["a search for a fragment's poses with the learned potential PET-MAD (110 atoms): 642 s on 16 vCPUs (AMD EPYC).", "a search for a step's saddles with the learned potential PET-MAD (110 atoms): 1,203 s on 16 vCPUs (AMD EPYC).", "rev-vdW-DF2 search for a saddle and its ends in our DFT code, with the learned potential PET-MAD choosing the steps, 2 runs (110 atoms): 3,695 to 4,519 s each on 16 vCPUs (Intel Xeon).", "rev-vdW-DF2 relaxation of a slab in our DFT code (96 atoms): 72 s on 16 vCPUs (AMD EPYC).", "rev-vdW-DF2 single point on a slab in our DFT code, with a search for lower electronic states, 3 runs (96 to 110 atoms): 88 to 1,099 s each on 16 vCPUs (AMD EPYC, Intel Xeon).", "r²SCAN+rVV10 single point on a slab in our DFT code, with a search for lower electronic states, 2 runs (96 to 110 atoms): 280 to 538 s each on 16 vCPUs (AMD EPYC).", "optB88-vdW single point on a slab in our DFT code, with a search for lower electronic states, 2 runs (96 to 110 atoms): 127 to 377 s each on 16 vCPUs (Intel Xeon).", "RPBE single point on a slab in our DFT code, with a search for lower electronic states, 2 runs (96 to 110 atoms): 103 to 137 s each on 16 vCPUs (Intel Xeon).", "searches for saddles and their ends with a learned potential, and not DFT (110 atoms): 30 s on one shared H100.", "rev-vdW-DF2 force constants of an adsorbate by finite differences in our DFT code, 3 runs (110 atoms): 799 to 2,586 s each on 16 vCPUs (AMD EPYC, Intel Xeon)."]}